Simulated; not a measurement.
{"formula": "Cu(AsF6)2", "space_group": "P-1", "property": "magnetic ground state among collinear orders", "method": {"name": "r²SCAN+U+rVV10 (U = 3 eV on Cu)", "program": "dft", "known_error": "It can choose the wrong order, or give one to a crystal that really has none, and on three antiferromagnets of divalent Cu in our tests, r²SCAN with a U made the strongest coupling 1.3 to 1.9 times the measured one. Its competing phases and elements may have used one too. Put on one zero, their energies agreed within 0.13 meV per atom in nine of ten, but about one magnetic run in fifty ended in another state."}, "notes": ["The moments are spins alone, and a site's is that within a sphere whose radius is about 0.4 of its atom's shortest bond.", "A label such as F2 counts that element's sites, in the structure's order.", "In our tests on five chlorides and bromides, the gap in r²SCAN with a U was up to 1.5 eV too narrow. We have tested no fluoride, whose gap may be several eV too narrow."], "caution": "Some of these results are doubtful; see the notes after them.", "values": {"magnetic_order": "antiferromagnetic", "kind_of_order_is_decided_in_this_method": false, "net_moment_μB_per_formula_unit": 0.0, "site_moments_μB": {"Cu": [0.83, -0.83], "F2": [0.04, -0.04]}, "list_of_orders": [{"order": "the ground state's order (spins opposed in none of the Cu–Cu pairs at 4.79 Å, all at 5.09 Å and all at 8.31 Å)", "energy_meV_per_magnetic_atom": -0.4}, {"order": "spins opposed in none of the Cu–Cu pairs at 4.79 Å, all at 5.09 Å and none at 8.31 Å", "energy_meV_per_magnetic_atom": -0.4}, {"order": "spins opposed in all of the Cu–Cu pairs at 4.79 Å, all at 5.09 Å and none at 8.31 Å", "energy_meV_per_magnetic_atom": -0.4}, {"order": "spins opposed in all of the Cu–Cu pairs at 4.79 Å, all at 5.09 Å and all at 8.31 Å", "energy_meV_per_magnetic_atom": -0.4}, {"order": "parallel spins", "energy_meV_per_magnetic_atom": 0}]}, "structure": {"cell": {"a": 4.791, "b": 5.089, "c": 8.314, "alpha": 74.7, "beta": 89.18, "gamma": 64.36}, "sites": [["Cu", "1a", 0, 0, 0], ["As", "2i", 0.2341, 0.5079, 0.7373], ["F", "2i", 0.1572, 0.2773, 0.2796], ["F", "2i", 0.1998, 0.2576, 0.9379], ["F", "2i", 0.207, 0.265, 0.6401], ["F", "2i", 0.2775, 0.7198, 0.8699], ["F", "2i", 0.2942, 0.7353, 0.5674], ["F", "2i", 0.3632, 0.7236, 0.2072]], "relaxed_in": "r²SCAN+U+rVV10 (U = 3 eV on Cu)", "starting_structure": "a guess, made by putting other elements into another crystal's structure, and relaxing or resizing it with learned potentials"}, "ground_state": {"method": "r²SCAN+U+rVV10", "program": "dft", "energy_above_hull_meV_per_atom": 0}, "notes_on_the_results": {"notes": ["By their coarse meshes of k-points, the list's energies can be several meV off.", "The lowest orders that were compared lie within 1 meV per magnetic atom of each other, so in this method the crystal would order only below about 10 K, if at all, unless other pairs of spins couple more strongly.", "The magnetic order is undecided, since the lowest states are too close to rank with confidence. One of them has a net moment of 1.0 μB per formula unit, and the values are for another. Spins are parallel out to 4.79 Å, and opposed in all of the Cu–Cu pairs at 5.09 Å and in all at 5.27 Å. The spins form alternating (011) layers, 4.4 Å apart.", "This is the lowest state found from nine collinear starts. The list's distances and energies, per Cu, are from rougher runs with fewer k-points, on the structure relaxed from parallel spins. With the full k-points, and relaxed only where that promised a gain, this state lies 0.4 meV per Cu below parallel spins. Relaxing this order promised next to no gain, so its structure is the one to which the parallel start relaxed. The gap depends on the order: in r²SCAN+U+rVV10 and on the same k-points, another state, with a net moment of 1.0 μB per formula unit, has a gap that is 0.16 eV narrower. The list leaves out further states, from 0.0 up.", "The electrons with a U may settle in several states, and this is the lowest that a search found in this cell."]}}